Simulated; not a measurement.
{"fragment": "Al(CH3)Cl2", "formula": "AlCH3Cl2", "face": "Mo(321)", "about": "Part of a network of reactions for the thermal atomic layer deposition of Mo on itself. The slab was cut from the crystal at rev-vdW-DF2's lattice (a = 3.149 Å), and is 8.2 Å thick, with its lowest 45% of atoms held. It has narrow (110) terraces, between close-packed steps. In rev-vdW-DF2's tests of this slab with Cl, CO and an adatom, a finer k-mesh than the energies' moved an energy of adsorption by up to 0.02 eV (0.9%), a wider cell (where the site was the same) by 0.010 eV (0.5%), and more held layers by 0.007 eV (0.4%), where the percentages are of those energies' mean size.", "method": "Plane-wave PAW DFT. rev-vdW-DF2 made the structures and vibrations, from starts that learned potentials proposed, and r²SCAN+rVV10, optB88-vdW and RPBE are single points on those structures. optB88-vdW is close kin to rev-vdW-DF2, so their agreement shows little, and RPBE has no dispersion, so it binds large fragments too weakly. A star marks what is adsorbed. Each fragment is alone in its cell on a clean face, where a film that grows is crowded and rough. Energies are electronic, with no zero-point energy unless they say so. The slab is Mo66, with its lowest 30 atoms held, in a cell of 1.11 nm² by 25 Å, with a dipole correction. Its k-mesh is 2×2 shifted for structures and 3×3 for energies, which are extrapolated from a Gaussian smearing of 0.2 eV. Each energy had a search for lower electronic states. rev-vdW-DF2's also tested for a magnet, and the other methods have spin only where it found one. Free molecules and solids were relaxed in rev-vdW-DF2 too, in cells and meshes of their own, and each method has one cutoff for them and the slab. Atoms count as bonded within 1.22 times the sum of their covalent radii plus 0.1 Å, and hollows of different stacking aren't told apart. Wavenumbers are with the slab held still, so by the reduced mass the stretch of a bond to one of its atoms is too low, by up to about half where that atom is much the lighter.", "search": "The learned potential PET-MAD relaxed 112 starts, which were made by docking it at random sites. It then tried 64 changes to the lowest. Another learned potential relaxed 144 more starts. DFT relaxed 5 of the proposed structures.", "known_errors": ["Against 9 binding energies of H, O and small molecules on Ru, Rh and Ir, derived from measurements, the mean absolute error was 0.33 eV (29% of the mean size) in rev-vdW-DF2, 0.49 (43%) in r²SCAN+rVV10, 0.33 (29%) in optB88-vdW and 0.29 (25%) in RPBE. In rev-vdW-DF2, all of them were too strong. RPBE's error is mostly that of NH₃ and two alkanes, which it binds too weakly or not at all. In rev-vdW-DF2, 7 differences between them of over 0.2 eV (0.61 on average) were 25% off, and 100% had the right sign. So rev-vdW-DF2 missed our pass mark (0.2 eV and 25%, with differences under 50% off and 85% right in sign). Trends between faces are barely tested. No measured case had a halogen, a precursor or a large ligand, or was on Mo or a compound.", "In all 26 whole reactions that were checked against tabulated enthalpies (of metal halides, carbonyls and RuO₄), all four methods put the way from the gaseous precursor to the film too far uphill, by a mean 1.6 to 1.9 eV a molecule (47% to 57% of the mean size). Their spread doesn't show this error, and how it's shared among the steps is unknown.", "A random 75 early fragments were searched again, about three times as hard and from another seed. In rev-vdW-DF2 that found a state over 0.1 eV lower (3% of a mean formation energy) in 6 of them, by at most 0.8 eV. The larger ones among them had had about 50 to 65 starts on PET-MAD, where later ones have 112."], "first_starts_that_became_something_else_on_PET-MAD": {"Al(CH3)* + 2 Cl*": 46, "Al(CH3)Cl* + Cl*": 28, "AlCl* + CH3* + Cl*": 2}, "adsorption_energy_eV": {"reaction": "Al(CH3)Cl2(g) → Al(CH3)Cl2*", "rev-vdW-DF2": -3.12, "r²SCAN+rVV10": -3.49, "optB88-vdW": -3.03, "RPBE": -1.82, "range": "1.67 eV, 58% of their mean size (0.46 eV without RPBE)", "signs": "agree"}, "formation_energy_eV": {"reaction": "Al(solid) + CH4(g) + 2 HCl(g) → Al(CH3)Cl2* + 1.5 H2(g)", "rev-vdW-DF2": -4.65, "r²SCAN+rVV10": -5.04, "optB88-vdW": -4.81, "RPBE": -3.24, "range": "1.80 eV, 41% of their mean size (0.39 eV without RPBE)", "signs": "agree"}, "desorption": {"about": "Whole, by detailed balance with an ideal gas, assuming that every collision sticks with no barrier, on 15 sites a nm². It may react sooner. The adsorbate's atoms vibrate harmonically on a rigid slab, with imaginary modes and those under 50 cm⁻¹ raised to that, which understates the entropy of what is loosely bound.", "°C": [200, 300, 400], "rev-vdW-DF2_zero_point_change_on_adsorbing_eV": -0.01, "free_energy_of_adsorption_at_10_Pa_eV": {"rev-vdW-DF2": [-1.76, -1.48, -1.21], "r²SCAN+rVV10": [-2.13, -1.86, -1.58], "optB88-vdW": [-1.67, -1.4, -1.12], "RPBE": [-0.46, -0.19, 0.08]}, "log10_rate_constant_per_s": {"rev-vdW-DF2": [-14.9, -9.2, -5.3], "r²SCAN+rVV10": [-18.8, -12.5, -8.0], "optB88-vdW": [-13.9, -8.4, -4.6], "RPBE": [-1.1, 2.2, 4.4], "range": [17.7, 14.7, 12.4], "range_without_RPBE": [4.9, 4.1, 3.4]}}, "in_rev-vdW-DF2": {"bonded": "Al to 5 Mo; Cl to 2 Mo; Cl to 1 Mo", "bonds_to_the_slab_Å": {"Al1–Mo(s)": [2.64, 2.76, 2.85, 3.13, 3.14], "Cl6–Mo(s)": [2.58, 2.59], "Cl7–Mo(s)": [2.62]}, "own_bonds_Å": {"Al1–C2": 2.0, "C2–H3": 1.1, "C2–H4": 1.12, "C2–H5": 1.1, "Al1–Cl6": 2.46, "Al1–Cl7": 2.33}, "bader_charge_e": -0.48, "bader_charges_e": {"Al1": 1.72, "C2": -0.73, "H3": 0.02, "H4": -0.03, "H5": 0.02, "Cl6": -0.72, "Cl7": -0.76}, "work_function_eV": {"clean": 4.45, "with_it": 4.41}, "d_band_centre_of_the_bonded_atoms_when_clean_eV": -0.19, "largest_move_of_a_slab_atom_Å": 0.09, "wavenumbers_cm-1": "71 80 89 122 136 146 157 190 213 226 283 289 560 592 640 1187 1329 1373 2721 2939 3012", "poses_and_their_eV_above_it_on_the_structures_mesh": [["Al to 5 Mo; Cl to 2 Mo; Cl to 1 Mo", 0.0], ["Al to 6 Mo; C to 2 Mo; Cl to 1 Mo (×2)", 0.23]], "structure_Å": "Al1 0.00 0.00 1.02; C2 1.71 -0.33 2.00; H3 1.67 -1.37 2.37; H4 2.70 -0.26 1.49; H5 1.76 0.38 2.84; Cl6 -1.52 -1.54 2.19; Cl7 -0.62 2.09 1.84; Mo(s) -0.88 -0.14 -1.47; Mo(s) 0.08 2.29 -0.67; Mo(s) 2.14 0.41 -0.68; Mo(s) -2.86 -0.90 0.07; Mo(s) -0.85 -2.85 0.05"}, "doubts": ["Some of these results are doubtful; see the notes after them."], "notes_on_the_results": {"doubts": ["In DFT 3 of its 5 starts didn't stay whole, and the lowest of those became Al(CH3)* + 2 Cl*, so this minimum may be a high and short-lived one, whose energy is no guide to how strongly the face binds it."]}, "run_times": ["a search for a fragment's poses with the learned potential PET-MAD (73 atoms): 441 s on 16 vCPUs (AMD EPYC).", "relaxations with a learned potential, and not DFT (73 atoms): 39 s on one shared H100.", "rev-vdW-DF2 relaxation of a slab, 6 runs (66 to 73 atoms): 29 to 679 s each on 16 vCPUs (AMD EPYC, Intel Xeon).", "rev-vdW-DF2 single point on a slab, with a search for lower electronic states, 3 runs (66 to 73 atoms): 16 to 723 s each on 16 vCPUs (AMD EPYC, Intel Xeon).", "r²SCAN+rVV10 single point on a slab, with a search for lower electronic states, 2 runs (66 to 73 atoms): 117 to 239 s each on 16 vCPUs (AMD EPYC).", "optB88-vdW single point on a slab, with a search for lower electronic states, 2 runs (66 to 73 atoms): 36 to 67 s each on 16 vCPUs (AMD EPYC).", "RPBE single point on a slab, with a search for lower electronic states, 2 runs (66 to 73 atoms): 34 to 58 s each on 16 vCPUs (AMD EPYC).", "rev-vdW-DF2 force constants of an adsorbate by finite differences in the DFT code, 2 runs (73 atoms): 510 to 518 s each on 16 vCPUs (AMD EPYC, Intel Xeon)."]}